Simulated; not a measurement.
{"formula": "BaBr2", "space_group": "Pnma", "property": "relaxed structure and ground state", "method": {"name": "AM05", "program": "VASP 6.6.1", "in_general": "The crystal is relaxed with density functional theory in VASP, a plane-wave PAW code, using AM05, a GGA functional, with spin. DFT starts from a learned potential's guess (PET-MAD or PET-OMat) where that lies near the starting structure, and from the starting structure too where the guess goes far. A few collinear magnetic orders are tried wherever a moment survives, and the relaxation keeps the starting symmetry unless such an order lowers it. All this is at 0 K, for perfectly ordered crystals, without zero-point energy, spin–orbit coupling, a Hubbard U or long-range dispersion forces. VASP gives the energies, forces and stresses, and our own optimiser moves the atoms and the cell, with the stress corrected for the finite cutoff."}, "structure": {"cell": {"a": 8.252, "b": 4.99, "c": 9.918}, "sites": [["Ba", "4c", 0.2458, 0.25, 0.1121], ["Br", "4c", 0.0221, 0.25, 0.8346], ["Br", "4c", 0.1418, 0.25, 0.4262]], "relaxed_in": "AM05", "starting_structure": "a measured one from the Crystallography Open Database", "before_relaxation": {"space_group": "Pnma", "cell": {"a": 8.276, "b": 4.956, "c": 9.919}, "sites": [["Ba", "4c", 0.2447, 0.25, 0.1149], ["Br", "4c", 0.0284, 0.25, 0.8401], ["Br", "4c", 0.1422, 0.25, 0.4272]]}}, "values": {"volume_Å3_per_atom": 34.03, "density_g_per_cm3": 4.83, "formation_energy_eV_per_atom": -2.208, "band_gap_eV": 4.36, "least_direct_gap_eV": 4.36, "magnetic_order": "none"}, "measured": ["Measured at an unlisted temperature: a = 8.276 Å, b = 4.956 Å and c = 9.919 Å (Brackett et al., Journal of Physical Chemistry 67, 2132, 1963; COD 1527183). The relaxed volume is 0.4% larger. In the measured cell, the relaxed fractional coordinates put every atom within 0.08 Å of its measured place."], "notes_on_the_results": {"notes": ["Relaxed BaBr₂: space group Pnma, 12 atoms in the primitive cell, 34.03 Å³ per atom, 4.83 g/cm³", "Neighbours: Ba has 9 Br (7 at 3.23 to 3.38 and 2 at 3.84 Å). Br1 has 5 Ba (1 at 3.31, 2 at 3.38 and 2 at 3.84 Å). Br2 has 4 Ba (1 at 3.23, 2 at 3.24 and 1 at 3.29 Å).", "Formation energy: −2.208 eV per atom, from bcc Ba (space group Im-3m) and solid Br₂ (space group Cmce).", "Magnetism: no moments survive from a start with parallel spins.", "Band gap (AM05): 4.36 eV, direct, at Γ."]}, "run_times": {"this_calculation": ["VASP, AM05 single point, 2 runs (12 atoms): 61 s (54 k-points) and 69 s (12 k-points, spin-polarised, light settings) on 16 vCPUs (AMD EPYC).", "The learned potential PET-OMat, finite-difference Hessian to precondition DFT's relaxation (12 atoms): 10 s on 4 vCPUs (AMD EPYC).", "VASP, AM05 relaxation (12 atoms, 12 k-points, 4 steps): 73 s on 16 vCPUs (Intel Xeon).", "VASP, AM05 single point with band energies (12 atoms, 24 k-points, bands at 68 k-points): 2.4 min on 16 vCPUs (AMD EPYC).", "Together these used 94 vCPU-minutes."]}}